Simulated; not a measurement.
{"formula": "Ba3Mn2NbO9", "space_group": "C2/m", "property": "lattice thermal conductivity", "of": {"temperature_K": 300}, "method": {"name": "harmonic phonons by finite displacements in r²SCAN+U", "program": "Our DFT code for the forces and phonopy 4.13 for the interpolation, with our own scripts for the force constants and sums", "known_error": "In our tests of r²SCAN, 11 of 136 crystals with a measured structure had an imaginary mode, and in 7 crystals whose lowest mode was at 20i to 73i cm⁻¹, VASP's lay within 9 cm⁻¹ of it."}, "notes": ["The remaining notes are on the crystal's structure and ground state.", "In our tests on oxides, the gap in r²SCAN with a U missed measured ones by 0.5 eV on average, and was about as often too wide as too narrow.", "r²SCAN+U can choose the wrong magnetic order, or give one to a crystal that really has none."], "caution": "Some of these results are doubtful; see the notes after them.", "structure": {"cell": {"a": 9.976, "b": 5.574, "c": 6.956, "beta": 92.64}, "sites": [["Ba", "2a", 0, 0, 0], ["Ba", "4i", 0.3325, 0, 0.6735], ["Mn", "4i", 0.3348, 0, 0.1582], ["Nb", "2c", 0, 0, 0.5], ["O", "2b", 0, 0.5, 0], ["O", "4e", 0.25, 0.25, 0], ["O", "4i", 0.1588, 0, 0.3417], ["O", "8j", 0.0852, 0.2549, 0.6701]], "relaxed_in": "r²SCAN+U (U = 1.7 eV on Mn)", "starting_structure": "a calculated one from the Alexandria database"}, "values": {"conductivity_W_per_m_K": null}, "ground_state": {"method": "r²SCAN+U", "program": "our DFT code", "energy_above_hull_meV_per_atom": 34, "magnetic_order": "antiferromagnetic"}, "notes_on_the_results": {"notes": ["No conductivity was calculated, since the Boltzmann equation needs every phonon to be real.", "There are imaginary modes at 6 of the 6 wavevectors that were calculated. The lowest calculated mode is 306i cm⁻¹ at Γ. It has 98% of its kinetic energy on O. O moves furthest. So the crystal, as calculated, would distort at 0 K.", "The remaining notes are on the crystal's structure and ground state.", "The crystal's relaxation began in space group P-3m1 with 15 atoms in the primitive cell, and didn't keep that symmetry.", "Against the structure on which the magnetic orders were first compared, the lowest one's relaxation strains the crystal by up to 3.3% and shifts atoms by up to 0.09 Å."]}, "run_times": {"this_property": ["Our DFT code, r²SCAN+U single point, 130 runs (spin-polarised): from 30 s (30 atoms, 144 k-points) to 2.2 min (60 atoms, 72 k-points) on 16 vCPUs, summing to 2.9 h.", "Our DFT code, PBEsol+U single point, 2 runs (30 atoms, 24 k-points, spin-polarised): 22 to 23 s each on 4 vCPUs (AMD EPYC).", "Our DFT code, PBEsol+U single point, 2 runs (30 atoms, spin-polarised): 21 s (120 k-points) and 23 s (128 k-points) on 16 vCPUs (AMD EPYC).", "Our DFT code, PBEsol+U search for the lowest filling of the orbitals (30 atoms, 8 k-points, spin-polarised, light settings): 15 s on 4 vCPUs (AMD EPYC).", "Our DFT code, PBEsol+U relaxation (30 atoms, 48 k-points, spin-polarised, 7 steps): 28 s on 16 vCPUs (AMD EPYC).", "Our DFT code, PBEsol+U single point with band energies, 3 runs (30 atoms, 120 k-points, spin-polarised): from 24 s (bands at 27 k-points) to 46 s (bands at 119 k-points) on 16 vCPUs (AMD EPYC), summing to 1.7 min.", "Our DFT code, PBEsol+U DFPT permittivity and Born charges with their ground state (30 atoms, 72 k-points, 240-point k-mesh for the density and further k-points of its own for the field's response, spin-polarised): 5.5 min on 32 vCPUs (Intel Xeon).", "phonopy, phonon spectrum and thermal properties from given force constants (15 atoms): 21 s on 4 vCPUs (Intel Xeon).", "phonopy, phonon density of states from given force constants (15 atoms): 10 s on 4 vCPUs (Intel Xeon).", "Together these used 50 vCPU-hours."]}}